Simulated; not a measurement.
{"formula": "LuAu3Al7", "space_group": "R-3c", "property": "core-level binding energy in X-ray photoemission", "of": {"line": "Lu 4d5/2"}, "method": {"name": "HSE06 without the valence electrons' spin–orbit coupling, with a core electron lifted to the Fermi level on one atom in a supercell of 88 atoms, and the valence electrons relaxed (ΔSCF)", "program": "dft", "known_error": "In our tests without moments, this calculation in HSE06 put 15 measured lines of elements past Ti too low by 0.4 to 2.8 eV, so only differences between one element's crystals should be set against measurements."}, "notes": ["The energies are the calculation's own, with no measured line to set their scale. In the supercell, the DFT code's search for a lower state of the electrons was off. Satellites, vibrations and surfaces are left out."], "structure": {"cell": {"a": 8.016, "c": 20.891}, "sites": [["Lu", "6b", 0, 0, 0], ["Au", "18e", 0.3263, 0, 0.25], ["Al", "6a", 0, 0, 0.25], ["Al", "36f", 0.01, 0.2054, 0.1372]], "relaxed_in": "r²SCAN", "starting_structure": "a measured one from the Crystallography Open Database"}, "values": {"binding_energy_from_the_fermi_level_eV": 190.82, "counted_from": "the Fermi level"}, "ground_state": {"method": "r²SCAN", "program": "dft", "energy_above_hull_meV_per_atom": 6, "magnetic_order": "none"}, "notes_on_the_results": {"notes": ["The same calculation in plain r²SCAN gives 191.42 eV. Part of that difference is the core's own, and alike in all of the element's crystals."]}, "run_times": {"this_property": ["HSE06 single point (22 atoms, 108 k-points): 63 s on 16 vCPUs (AMD EPYC).", "HSE06 ΔSCF core-level binding energy from a ground state and a spin-polarised core-hole run (88 atoms, 3×3×3 k-mesh): 84 min on 32 vCPUs (Intel Xeon).", "r²SCAN single point (22 atoms, 108 k-points): 17 s on 4 vCPUs (AMD EPYC).", "r²SCAN ΔSCF core-level binding energy from a ground state and a spin-polarised core-hole run (88 atoms, 3×3×3 k-mesh): 3.7 min on 16 vCPUs (AMD EPYC).", "Together these used 46 vCPU-hours."]}}